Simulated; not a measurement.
{"formula": "Pb2ZrTiO6", "space_group": "P4mm", "property": "point defect", "of": {"defect": "Nb on Zr's site"}, "method": {"name": "HSE06 supercell at one k-point, with the atoms held where r²SCAN left them after a search in PBEsol, and corrected for its size", "program": "VASP 6.6.1, with our DFT code for the band gap and the permittivities, and pydefect 0.10.1 for the correction", "known_error": "Twenty donors' levels were 0.13 eV from measured ones on average, but the eight deeper than 0.1 eV were 0.3 off and the worst 1.2."}, "notes": ["Charges from +1 to −1 were calculated, in a supercell of 80 atoms whose images lie 11.3 Å apart. There, at one mean-value k-point, away from Γ, VASP relaxed eight defect structures with PBEsol, and then, with r²SCAN, the best at each charge that the defect held. A relaxation stops, often at its first step in the second functional, once it is predicted to gain under 4 meV more in the first or 8 meV in the second, and that gain is counted. One that runs out of steps may have up to 50 meV left. The size correction (after Kumagai and Oba) uses a static permittivity of 20 to 161 by axis.", "Where Nb has a partly filled d or f shell, its levels are less sure, since its structures and spins are r²SCAN's, and a hybrid too can misplace such a shell.", "Only the nearest neighbours are listed, so longer bonds may be left out.", "In such a compound of Pb and Ti, HSE06's gap may be too wide as well as too narrow, and the levels' depths err with it.", "The remaining notes are on the crystal's structure and ground state.", "The gap in r²SCAN is typically 20 to 30% too narrow, by our tests.", "With spin–orbit coupling a gap in r²SCAN is usually too narrow, so it needn't be nearer the real one than the gap without."], "structure": {"cell": {"a": 5.646, "c": 4.324}, "sites": [["Pb", "2c", 0.5, 0, 0], ["Zr", "1a", 0, 0, 0.4384], ["Ti", "1b", 0.5, 0.5, 0.4486], ["O", "1a", 0, 0, 0.8948], ["O", "1b", 0.5, 0.5, 0.8516], ["O", "4d", 0.2584, 0.2584, 0.3537]], "relaxed_in": "r²SCAN", "starting_structure": "a calculated one from the Materials Project"}, "values": {"host_band_gap_eV": 3.47, "stable_charges": [1, 0], "further_charges_may_be_stable": true, "transition_levels": [{"charges": "+1/0", "above_valence_band_eV": 3.0, "below_conduction_band_eV": 0.48}]}, "ground_state": {"method": "r²SCAN", "program": "our DFT code", "energy_above_hull_meV_per_atom": 21, "magnetic_order": "none"}, "notes_on_the_results": {"notes": ["VASP then ran HSE06 on four of the defect's structures and on the perfect cell, with the atoms held. Those are the states that were stable in r²SCAN or might become so, and the hybrid hasn't tested any other charge. The valence-band top is the perfect cell's highest level, moved by r²SCAN's step from its k-point to the true top, and the gap of 3.5 eV is HSE06's by our DFT code. These values leave out spin–orbit coupling, which narrows the ground state's gap by 0.18 eV.", "As the Fermi level rises through the gap, the defect's charge goes from +1 to 0. (+1/0) lies 3.00 eV above the valence-band top and 0.48 eV below the conduction-band bottom. No negative state was found to be stable in the gap (but no starting structure put a second electron into the first one's distortion).", "Counting from the valence-band top, the study from r²SCAN's energies, in the same gap, has (+1/0) at 2.83 eV. That study's energy at a charge of 0 isn't plain r²SCAN's, whose self-interaction tends to spread a carrier. The trapped electron's energy is taken from its orbital, as calculated in the same structure without that carrier.", "At a charge of +1, it has 6 O at 1.87 to 2.29 Å, where Zr had 6 O at 1.97 to 2.35 Å. At a charge of 0, with one unpaired electron and 76% of the atoms' spin on one Nb, it has 6 O at 1.87 to 2.34 Å, where Zr had 6 O at 1.97 to 2.35 Å.", "With self-interaction taken out, the study in r²SCAN traps an electron 0.64 eV from the conduction-band bottom, at a charge of 0. Methods can differ by half an eV or more on such a carrier, even on one structure."]}, "run_times": {"this_property": ["Our DFT code, r²SCAN single point (10 atoms, 72 k-points): 4 s on 4 vCPUs (AMD EPYC 9R45).", "Our DFT code, HSE06 single point with band energies (10 atoms, 64 k-points, bands at 2 k-points): 24 s on 16 vCPUs (Intel Xeon 6975P-C).", "Our DFT code, r²SCAN single point with band energies (10 atoms, 175 k-points, bands at 4 k-points): 6 s on 4 vCPUs (AMD EPYC).", "Our DFT code, r²SCAN DFPT Γ-point phonons, permittivity and Born charges with their ground state (10 atoms, 72 k-points, further k-points of its own for the field's response): 61 s on 4 vCPUs (Intel Xeon 6975P-C).", "Our DFT code, r²SCAN DFPT Γ-point phonons with their ground state (10 atoms, 250 k-points): 62 s on 4 vCPUs (Intel Xeon 6975P-C).", "pydefect, finite-size charge corrections, 16 runs: 2 to 4 s each on 4 vCPUs, summing to 44 s.", "Its runs, timed or not, include those on the perfect crystal, and the semilocal search for the defect's structures."]}}